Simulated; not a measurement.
{"formula": "Ag3Co(CN)6", "space_group": "P-31m", "property": "Seebeck coefficient against doping and temperature", "of": {"carriers": "holes"}, "method": {"name": "Boltzmann equation at a constant relaxation time, on r²SCAN's bands with spin–orbit coupling", "program": "The DFT code and BoltzTraP2 26.3.1", "known_error": "In our only tests with gaps over 1 eV in r²SCAN, on three oxides and TiCoSb, whose gaps reach 2.2 eV, it fell short of all 14 measured coefficients, typically by a third."}, "notes": ["BoltzTraP2 interpolated the bands from 122 k-points that symmetry leaves distinct, and misses further points near the edges by about 1 meV.", "Each mass is that of one parabolic band with as many holes and the same conductivity or Seebeck coefficient.", "The values without an axis are for grains of all orientations side by side.", "While one sign of carrier conducts, the coefficient depends on how the relaxation time changes with energy, and not on its length. The second set of values has scattering in proportion to the density of states, which in doped crystals missed measurements by more, nearly always falling short, and sometimes had the wrong sign.", "Doping only moves the Fermi level in the static crystal's bands, which is crude at 10²¹ per cm³. Phonon drag and polarons are left out, and whether the crystal can be so doped or so heated isn't calculated.", "The remaining notes are on the crystal's structure and ground state.", "The gap in r²SCAN is typically 20 to 30% too narrow, by our tests."], "caution": "Some of these results are doubtful; see the notes after them.", "values": {"net_doping_per_cm3": [1e+18, 1e+19, 1e+20, 1e+21], "seebeck_coefficient_microvolt_per_K": {"300 K": [623, 426, 245, 106], "600 K": [744, 546, 350, 167], "900 K": [790, 592, 394, 202]}, "seebeck_coefficient_with_scattering_by_density_of_states_microvolt_per_K": {"300 K": [503, 308, 132, 27], "600 K": [662, 465, 274, 140], "900 K": [772, 574, 380, 219]}, "seebeck_coefficient_by_axis_microvolt_per_K": {"a": {"300 K": [630, 434, 254, 117], "600 K": [754, 556, 360, 177], "900 K": [799, 601, 403, 209]}, "c": {"300 K": [598, 401, 214, 46], "600 K": [684, 485, 288, 94], "900 K": [722, 524, 326, 126]}}, "conductivity_over_relaxation_time_1e18_per_ohm_m_s": {"300 K": [0.011, 0.11, 1.0, 7.4], "600 K": [0.0068, 0.068, 0.66, 5.5], "900 K": [0.0052, 0.052, 0.51, 4.6]}, "conductivity_over_relaxation_time_by_axis_1e18_per_ohm_m_s": {"a": {"300 K": [0.013, 0.13, 1.2, 9.4], "600 K": [0.0086, 0.086, 0.84, 7.4], "900 K": [0.0069, 0.069, 0.68, 6.3]}, "c": {"300 K": [0.0072, 0.072, 0.65, 3.4], "600 K": [0.0031, 0.031, 0.3, 1.9], "900 K": [0.0018, 0.018, 0.17, 1.3]}}, "fermi_level_below_the_valence_band_top_eV": {"300 K": [-0.11, -0.05, 0.01, 0.1], "600 K": [-0.31, -0.2, -0.07, 0.06], "900 K": [-0.54, -0.36, -0.18, 0.02]}, "conductivity_mass_in_electron_masses": {"300 K": [2.6, 2.6, 2.8, 3.8], "600 K": [4.2, 4.2, 4.3, 5.1], "900 K": [5.4, 5.4, 5.5, 6.1]}, "seebeck_mass_in_electron_masses": {"300 K": [2.7, 2.8, 3.0, 3.9], "600 K": [3.5, 3.5, 3.5, 3.6], "900 K": [3.3, 3.3, 3.3, 3.2]}, "highest_power_factor_over_relaxation_time_1e10_W_per_m_K2_s": {"300 K": 8.9, "600 K": 16, "900 K": 19}, "doping_at_that_power_factor_per_cm3": {"300 K": 6e+20, "600 K": 9e+20, "900 K": 1e+21}, "seebeck_coefficient_at_that_power_factor_microvolt_per_K": {"300 K": 135, "600 K": 176, "900 K": 202}, "gap_of_these_bands_eV": 3.44}, "structure": {"cell": {"a": 6.658, "c": 7.411}, "sites": [["Ag", "3f", 0.5, 0, 0], ["Co", "1b", 0, 0, 0.5], ["C", "6k", 0.2218, 0, 0.3462], ["N", "6k", 0.3455, 0, 0.2366]], "relaxed_in": "r²SCAN", "starting_structure": "a calculated one from the Materials Project"}, "ground_state": {"method": "r²SCAN", "program": "dft", "energy_above_hull_meV_per_atom": 370, "magnetic_order": "none"}, "notes_on_the_results": {"notes": ["The bands have a gap of 3.44 eV, against a gap of 3.49 eV without spin–orbit coupling.", "Within 0.3 eV of their top, the valence bands have maxima at A (one valley) and at A (one valley, 0.06 eV lower). Valleys with a barrier of under 15 meV between them count as one.", "The highest power factor is sought among the dopings of 10¹⁷ to 10²¹ per cm³ that give the coefficient the carriers' own sign, and leave the Fermi level within 0.5 eV of the gap. At 900 K it is still rising at one of those limits.", "The remaining notes are on the crystal's structure and ground state.", "The crystal's relaxation moved far from the starting structure."]}, "run_times": {"this_property": ["r²SCAN+SOC single point with band energies, 2 runs (16 atoms, 48 k-points): 16 s (bands at 24 k-points) and 58 s (bands at 138 k-points) on 16 vCPUs (Intel Xeon).", "BoltzTraP2, band interpolation and Boltzmann transport (16 atoms, 11 bands, 122 irreducible k-points): 6 s on 4 vCPUs (AMD EPYC).", "BoltzTraP2, band interpolation and search for valleys (16 atoms, 11 bands, 122 irreducible k-points): 3 s on 4 vCPUs (AMD EPYC).", "Together these used 20 vCPU-minutes."]}}